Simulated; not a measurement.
{"formula": "Na3Ba2SrBiSb2", "space_group": "Amm2", "property": "Bader charges", "method": {"name": "r²SCAN+rVV10, with Bader's analysis of the density", "program": "our DFT code", "known_error": "In our tests on over 100 crystals, our DFT code's and VASP's mean charges of an element differed by 0.01 e in the median, and by about 0.3 e at most, in perchlorates, where our DFT code's match a calculation with all the electrons."}, "notes": ["A Bader charge is not an oxidation state: in a salt it's usually smaller, and in an alloy it also counts how the atoms share the space.", "Our own script averages the atoms' charges, and gives any maximum of the density on a bond between two like atoms of a non-metal or metalloid to those atoms.", "The values leave out spin–orbit coupling.", "The remaining notes are on the crystal's structure and ground state.", "Without spin–orbit coupling, the gap in r²SCAN+rVV10 of a compound of Pb, Bi or Po can be far wider than the real one, as it is in PbTe and Bi₂Te₃.", "With spin–orbit coupling a gap in r²SCAN+rVV10 is usually too narrow, so it needn't be nearer the real one than the gap without."], "values": {"mean_charges_e": {"Na": 0.77, "Ba": 1.24, "Sr": 1.38, "Bi": -2.09, "Sb": -2.04}, "mean_basin_volumes_Å3": {"Na": 11.0, "Ba": 31.9, "Sr": 23.6, "Bi": 68.2, "Sb": 59.5}}, "structure": {"cell": {"a": 5.005, "b": 14.462, "c": 8.503}, "sites": [["Na", "2a", 0, 0, 0], ["Na", "4d", 0, 0.1212, 0.3671], ["Ba", "4e", 0.5, 0.2112, 0.0302], ["Sr", "2b", 0.5, 0, 0.6606], ["Bi", "2b", 0.5, 0, 0.251], ["Sb", "4d", 0, 0.1618, 0.7408]], "relaxed_in": "r²SCAN+rVV10", "starting_structure": "a calculated one from the Open Quantum Materials Database"}, "ground_state": {"method": "r²SCAN+rVV10", "program": "our DFT code", "energy_above_hull_meV_per_atom": 2, "magnetic_order": "none"}, "run_times": {"this_property": ["Our DFT code, r²SCAN+rVV10 single point with Bader charges (9 atoms, 120 k-points): 54 s on 4 vCPUs (Intel Xeon)."]}}